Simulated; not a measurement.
{"formula": "Tl3Ac2UTe6", "space_group": "C2/m", "property": "effective masses", "method": {"name": "r²SCAN+rVV10 without spin–orbit coupling or phonons, as the bare bands' conductivity masses, averaged over each edge's carriers at 300 K", "program": "The DFT code and BoltzTraP2 26.3.1"}, "notes": ["A carrier's mass is the harmonic mean over directions.", "The distance to the next band is the least at one k-point, among the states within 0.1 eV of the edge.", "The masses are averaged over magnetic domains.", "The moments are held in their order, which a real crystal may have lost at 300 K. Another order, even of nearly the same energy, can halve or double a heavy mass.", "Values are capped at 50 mₑ. A heavier mass is only rough, and the interpolation's noise can make it far too light.", "In reality an actinide's 5f bands are much changed by spin–orbit coupling and by correlation, which are left out, so the figures for any edge that is made of them are only a rough guide.", "The remaining notes are on the crystal's structure and ground state.", "A partly filled 5f shell has several states in r²SCAN, and a calculation can end in one that is up to 0.1 eV per atom above the lowest, with another gap and another ranking of the magnetic orders.", "The ground state's moments on uranium are the spins alone, without the orbital moments that spin–orbit coupling brings. The real moments on uranium, and their order, may be quite different, or they may vanish.", "With moments on an open 5f shell, the gap in r²SCAN+rVV10 was typically one to two thirds of HSE06's in our tests, both without spin–orbit coupling, which may narrow them.", "With spin–orbit coupling a gap in r²SCAN+rVV10 is usually too narrow, so it needn't be nearer the real one than the gap without.", "r²SCAN+rVV10 can choose the wrong magnetic order, or give one to a crystal that really has none."], "caution": "Some of these results are doubtful; see the notes after them.", "structure": {"cell": {"a": 8.139, "b": 14.088, "c": 8.492, "beta": 108.62}, "sites": [["Tl", "2a", 0, 0, 0], ["Tl", "4g", 0, 0.3307, 0], ["Ac", "4h", 0, 0.1662, 0.5], ["U", "2d", 0, 0.5, 0.5], ["Te", "4i", 0.2562, 0, 0.7313], ["Te", "8j", 0.2364, 0.3394, 0.7278]], "relaxed_in": "r²SCAN+rVV10", "starting_structure": "a calculated one from the Alexandria database"}, "values": {"electron_mass_mₑ": 0.7, "electron_masses_by_direction_mₑ": {"at 2° from a": 0.45, "along b": 0.73, "at 2° from the normal to the ab plane": 1.4}, "electron_density_of_states_mass_mₑ": 1.6, "effective_density_of_conduction_states_at_300_K_per_cm3": 5.1e+19, "distance_to_the_next_conduction_band_of_its_spin_eV": 0.02, "hole_mass_mₑ": 29, "hole_masses_by_direction_mₑ": {"at 8° from a": 17, "along b": 36, "at 8° from the normal to the ab plane": "over 50"}, "hole_density_of_states_mass_mₑ": 11, "effective_density_of_valence_states_at_300_K_per_cm3": 9.8e+20, "distance_to_the_next_valence_band_of_its_spin_eV": 0.0}, "ground_state": {"method": "r²SCAN+rVV10", "program": "dft", "energy_above_hull_meV_per_atom": 21, "magnetic_order": "antiferromagnetic", "kind_of_order_is_decided_in_this_method": false}, "notes_on_the_results": {"notes": ["Holes: 17.4 mₑ at 8° from a, 36.5 along b and 54 at 8° from the normal to the ab plane, with a harmonic mean of 29.0. Their density-of-states mass, with all bands and valleys, is 11.5 mₑ. At the edge's own wavevector, the next band of its spin lies 0.03 eV lower. Among the states within 0.1 eV of the edge, that vertical distance falls to zero.", "The gap of these bands, 0.89 eV, is well under HSE06's, 1.60, so their edges may be other states than the real ones, or have other shapes.", "The magnetic cell is twice as large as the crystal's primitive cell. That folds the bands, so the next band can be the same one, brought from another wavevector.", "The remaining notes are on the crystal's structure and ground state.", "The magnetic order is undecided, since the orders that were compared may have ended in different structures or states.", "The ground state's band edges weren't searched for again with spin–orbit coupling, so its gap with that may be too wide."], "on_the_method": {"known_error": "We have no test on magnets or on bands as narrow as its holes', whose masses depend strongly on the functional, and whose real carriers often hop as small polarons."}}, "run_times": {"this_property": ["r²SCAN+rVV10 single point with band energies, 6 runs (24 atoms, 64 k-points, spin-polarised): from 6.2 min (bands at 31 k-points) to 27 min (bands at 269 k-points) on 16 vCPUs, summing to 91 min.", "BoltzTraP2, band interpolation and Boltzmann transport (24 atoms, 18 bands, 784 irreducible k-points): 27 s on 4 vCPUs (AMD EPYC).", "Together these used 24 vCPU-hours."]}}